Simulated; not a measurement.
{"formula": "C16H16BLiO20", "space_group": "I-4", "property": "effective masses", "method": {"name": "r²SCAN+rVV10 without spin–orbit coupling or phonons, as the bare bands' conductivity masses, averaged over each edge's carriers at 300 K", "program": "The DFT code and BoltzTraP2 26.3.1"}, "notes": ["A carrier's mass is the harmonic mean over directions.", "The distance to the next band is the least at one k-point, among the states within 0.1 eV of the edge.", "A density-of-states mass gives the effective density of states at 300 K, and can lie under the conductivity mass where a band isn't parabolic.", "Values are capped at 50 mₑ. A heavier mass is only rough, and the interpolation's noise can make it far too light.", "Coordinates of k are in the reciprocal axes of the conventional cell.", "The remaining notes are on the crystal's structure and ground state.", "In a crystal of molecules, the gap in r²SCAN+rVV10 was typically 35 to 45% narrower than by G₀W₀ in our tests."], "structure": {"cell": {"a": 10.052, "c": 10.541}, "sites": [["Li", "2a", 0, 0, 0], ["H", "8g", 0.0468, 0.1779, 0.2974], ["H", "8g", 0.0798, 0.8376, 0.6126], ["H", "8g", 0.0755, 0.6945, 0.7929], ["H", "8g", 0.19, 0.8002, 0.8757], ["B", "2c", 0, 0.5, 0.25], ["C", "8g", 0.0552, 0.5526, 0.4541], ["C", "8g", 0.1498, 0.166, 0.326], ["C", "8g", 0.168, 0.8003, 0.1484], ["C", "8g", 0.1662, 0.753, 0.7858], ["O", "8g", 0.0839, 0.5808, 0.3343], ["O", "8g", 0.0767, 0.8602, 0.0996], ["O", "8g", 0.1059, 0.6003, 0.5466], ["O", "8g", 0.1623, 0.226, 0.7447], ["O", "8g", 0.1875, 0.2828, 0.3982]], "relaxed_in": "r²SCAN+rVV10", "starting_structure": "a measured one from the Crystallography Open Database"}, "values": {"electron_mass_mₑ": 43, "electron_masses_by_direction_mₑ": {"in the ab plane": 41, "along c": 48}, "electron_density_of_states_mass_mₑ": 22, "effective_density_of_conduction_states_at_300_K_per_cm3": 2.6e+21, "conduction_bottom_at": "Γ", "distance_to_the_next_conduction_band_eV": 0.0, "hole_mass_mₑ": 48, "hole_masses_by_direction_mₑ": {"in the ab plane": "over 50", "along c": 32}, "hole_density_of_states_mass_mₑ": 19, "effective_density_of_valence_states_at_300_K_per_cm3": 2.1e+21, "valence_top_at": "zone-boundary point k = (0, 0, 1)", "distance_to_the_next_valence_band_eV": 0.02}, "ground_state": {"method": "r²SCAN+rVV10", "program": "dft", "energy_above_hull_meV_per_atom": 187, "magnetic_order": "none"}, "notes_on_the_results": {"notes": ["The conduction band comes within 0.02 eV of its bottom at the zone-boundary point k = (0.5, 0.5, 0) too.", "Two bands meet at the conduction bottom, to within 5 meV.", "The valence band comes within 0.02 eV of its top at the zone-boundary point k = (0.5, 0.5, 0) too.", "Holes, whose edge lies at the zone-boundary point k = (0, 0, 1): 65 mₑ in the ab plane and 31.7 along c, with a harmonic mean of 48.1. Their band comes within 0.02 eV of that edge at the zone-boundary point k = (0.5, 0.5, 0), where the gap counts as direct. Their density-of-states mass, with all bands and valleys, is 18.9 mₑ. At the edge's own wavevector, the next band lies 0.03 eV lower. Among the states within 0.1 eV of the edge, that vertical distance falls to about 0.02 eV.", "The remaining notes are on the crystal's structure and ground state.", "Its volume ends 6% smaller than in the measured structure from which it began. The calculation leaves out thermal and zero-point expansion."], "on_the_method": {"known_error": "We have no test on crystals of molecules or on bands as narrow as its electrons' and holes', whose masses depend strongly on the functional, and whose real carriers often hop as small polarons."}}, "run_times": {"this_property": ["r²SCAN+rVV10 single point with band energies, 4 runs (54 atoms, 3×3×3 k-mesh): from 16 s (bands at 18 k-points) to 93 s (bands at 320 k-points) on 16 vCPUs (AMD EPYC), summing to 3.8 min.", "BoltzTraP2, band interpolation and Boltzmann transport (54 atoms, 4 bands, 36 irreducible k-points): 3 s on 4 vCPUs (AMD EPYC).", "Together these used 60 vCPU-minutes."]}}